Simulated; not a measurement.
{"title": "A matched pair for the selective deposition of HfO₂: Hf(NMe₂)₄, with Hacac as the inhibitor, on W(110) and on hydroxylated Si₃N₄", "precursor": "Hf(NMe₂)₄ [tetrakis(dimethylamido)hafnium]", "inhibitor": "Hacac [acetylacetone (enol)]", "co-reactant": "H₂O [water]", "series": ["Selective deposition: Hf(NMe₂)₄ [tetrakis(dimethylamido)hafnium], after each inhibitor, on two surfaces. The first is bare W(110), and the second is β-Si₃N₄(0001) with 6.0 OH and 6.0 NH per nm²", "Selective deposition: Hf(NMe₂)₄ [tetrakis(dimethylamido)hafnium], after Hacac [acetylacetone (enol)], on two surfaces. The first is bare W(110), and the second is each member in turn"], "method": "Plane-wave PAW DFT, on periodic slabs. Learned potentials quenched any glass and proposed the poses and paths, and r²SCAN+rVV10 refined the lowest, so it gives the structures, bond lengths and charges. The other functionals' energies are single points on those structures, with hybrids only where the slab has a gap. A lower pose or path may exist, and only a few sorts of first reaction were searched. On a layer those were up to three sorts at what is left of the surface, and one attack on the inhibitor.", "known_errors": "Such calculations failed our test of whether they predict a measured selectivity. A kinetic rule, which we fixed beforehand, turned their energies into a call of growth on one surface, on the other, or with no selectivity. It was right for 22 of 50 published cases (44%), where always saying “no selectivity” is right for 25. Of the 25 selective cases it got 6 and had 3 backwards, and it called 9 of the other 25 selective. Where all the functionals agreed it was right for 19 of 38. On 24 further cases it got 11, as does that same guess. This tests the slabs, the energies and that rule together, and says nothing of any one energy's accuracy. The simpler comparisons of rates that are given here weren't tested themselves, and neither they nor the methods' agreement should be read as a forecast of whether or where a film grows. Each surface is one small, ideal patch, which is taken to stay as it is. A rate is that of the most reactive site that was found, however scarce, so a face with few such sites can seem as reactive as one with many. Steps, grain boundaries, dirt, later reactions, the precursor's decomposition in the gas and the growth of nuclei are left out, so a ratio of first steps' rates isn't a film's selectivity. This method's transition states missed our check against measurements: r²SCAN+rVV10 put 18 of 19, mostly of small molecules on silicon and metals, lower against the gas than experiments do, and was off by 0.38 eV on average (76% of their mean size, or 3.7 decades in a rate at 250 °C), and rev-vdW-DF2 by 0.30 eV (59%). A second check judged r²SCAN+rVV10's mean errors by pass marks that we fixed beforehand. Its measurements are mostly of small molecules, and its desorptions mostly of weakly bound ones, near 200 K. The 55 free-energy barriers to desorption from metals were 22% off, mostly too high, which passes, but is no better than guessing one value for all (rev-vdW-DF2 was 30% off, mostly too low, and misses). Without Au and Ag r²SCAN+rVV10's error is 32%, which would miss. The 31 on bare oxides and graphite were 18% off, which passes (rev-vdW-DF2 was 29% off, and misses). The 20 prefactors of desorption were 1.5 decades off, mostly too high, which only just passes, but is no better than guessing one value for all. The 16 free-energy barriers to a first reaction on metals were 26% off, mostly too low, which misses (rev-vdW-DF2 was 26% off, mostly too low, and misses). The 14 free-energy barriers to a layer's decomposition on metals were 51% off, mostly too high, which misses, and is no better than guessing one value for all (rev-vdW-DF2 was 50% off, and misses). The worst was four times too high, in a perfect layer that left its fragments no free site, and 3 more layers gave no value. The 10 chances that a precursor reacts at a collision were 4.2 decades off, too high in 8, which misses, and is no better than guessing one value for all (rev-vdW-DF2 was 4.0 decades off, too high in 8, and misses). About half of those references are our estimates from the dose that saturates a face, whereas the calculation is for its best site. The 12 chances that H₂ or CH₄ reacts at a collision with a metal were 1.6 decades off, too high in 12, which passes (rev-vdW-DF2 was 1.0 decades off, too high in 10, and passes). The 43 full layers' densities were 27% off, which misses. On metals the outcome was right for 42 of 43 molecules that react on heating, and 18 of 27 that leave whole, which misses. Another 5 of its slowest cases hadn't ended. No rate was checked for a precursor of Mo, Ru or Hf, on a native oxide, or for any precursor on a layer. The hydroxylated Si₃N₄ slab isn't in its lowest form. The values here count from the slab as it was prepared, unless they say otherwise.", "definitions": "Energies are electronic ones, in eV, with no zero-point term. A binding energy, a top and a reaction energy count from the surface and the molecule apart, and are negative where they lie lower. A reaction's top is its highest saddle, or what stands in for one, and its products may lie higher still. Its barrier is that top above the whole molecule's bound state, as it's given. No barrier was searched between that state and the gas or a path's start, so the desorption barrier is taken as the binding's size. A reaction's values are those of the site where its path was followed, and its product may lie lower at another. A table of the fastest reaction's rates takes each method's own fastest at each temperature. But on a layer each reaction's way in from the gas was followed too, and gives the top where it's the harder step. A layer's loss counts from the intact layer, with any co-reactant apart. It's that of one of the better-held molecules, so a weaker one may go sooner, and the last ones later. A method that has no value for it is given r²SCAN+rVV10's in the fates. Those and the uptakes are a freshly dosed layer's, before any co-reactant. A star marks what is bound to the surface, and ·H a molecule or ligand that has taken up a hydrogen.", "rates": {"about": "Rates are by transition-state theory, from each named method's energies on r²SCAN+rVV10's structures, with a value for each temperature. The spread is the range of the methods' logarithms. rev-vdW-DF2 and optB88-vdW are close kin, so their agreement shows little. Gases are ideal, with their translation, rigid rotation, symmetry number and spin. Calculated vibrations are r²SCAN+rVV10's harmonic ones, of the whole molecule and of the surface's light atoms that it engages. A small imaginary one counts as real, and any under 50 cm⁻¹ is raised to that. Estimated vibrations come from a rule of ours, which turns a gas's rigid motions into soft vibrations and is fitted to calculated ones, so their prefactors are only typical ones. On 919 calculated states, most of them outside that fit, it misses the free energy's thermal part by 12% on average (about 13-fold in a rate at 280 °C), and by far more with bulky ligands, so it's shifted to match a like calculated state where there is one. For a bulky precursor that is bonded or reacting on an insulator's layer, that shift instead comes from fits of ours to how tightly its structure is held, made on about 4,000 calculated states. With each face left out in turn, they miss those states' thermal part by 5% on average (about threefold in a rate at 250 °C). They're less sure in the most crowded states, and at a top that is no saddle. On a conductor's layer the same fits are used, and are less sure, since they were made on insulators. They're corrected there by half of their mean miss on the clean face, for that precursor or else for others. Every site is taken to cover 0.2 nm², to match the calculated one, to ignore its neighbours and to trap each molecule that strikes it while it's empty. Desorption follows from that by detailed balance. “At once” marks a constant over kT/h, about 10¹³ s⁻¹, where this theory fails and no spread is given. A reaction's rate is how fast an unreacted site is converted for good, if that were its only reaction. A product can fall back until its by-product leaves, or until a further step uses it up, which is assumed to take a second. Only the time that a site spends unreacted is counted, so a rate can exceed that step's. A layer's group that leaves as a molecule counts as lost only once it's in the gas. An H atom that splits off an arriving molecule on a metal is assumed not to return. The rate includes the wait for a molecule, so it can't exceed the collisions, and methods that all reach that limit may still differ on the barrier. Tunnelling, other conformers and a weakly bound molecule's free gliding are left out, so the spread isn't the whole error. These are single steps on an ideal face, and not rates of growth.", "celsius": [150, 250, 350], "pressures_Pa": {"precursor": 10, "inhibitor": 100, "co-reactant": 100}}, "surfaces": {"W(110)": {"is": "bare W(110)", "work_function_eV": {"r²SCAN+rVV10": 4.99}}, "hydroxylated Si₃N₄": {"is": "β-Si₃N₄(0001) with 6.0 OH and 6.0 NH per nm²", "note": "The crystal's own narrow channels run straight through the slab, to its held back. Its lowest empty level lies at its back.", "slab's_band_edges_from_the_vacuum_eV": {"r²SCAN+rVV10": {"highest_filled": -6.61, "lowest_empty": -1.92}, "HSE06-D3(BJ)": {"highest_filled": -7.25, "lowest_empty": -2.17}}}}, "precursor_on_the_clean_surfaces": {"W(110)": {"cell": "1.13 nm², 64 atoms before the gas, 3×3 k-points and 510 eV", "whole_molecule": {"held_by": "3 bonds between its Hf and the face's W and 3 bonds between its N and the face's W", "shortest_distances_Å": {"its Hf to the face's W": 2.97, "its N to the face's W": 2.3}, "its_most_stretched_bond": "Hf–N, by 7%", "bader_charge_of_the_bound_molecule_e": -0.37, "binding_energy_eV": {"r²SCAN+rVV10": -4.02, "rev-vdW-DF2": -3.41, "optB88-vdW": -3.36, "spread": "0.66 eV (16%)"}, "vibrations": "calculated", "desorption": {"log10_prefactor_per_second_at_250_C": 23.8, "log10_rate_constant_per_second": {"r²SCAN+rVV10": [-23.7, -14.6, -8.5], "rev-vdW-DF2": [-16.6, -8.8, -3.6], "optB88-vdW": [-15.9, -8.3, -3.2], "spread": [7.8, 6.3, 5.3]}}}, "fastest_reaction_by_r²SCAN+rVV10_at_250_C": {"equation": "Hf(NMe₂)₄ → C₈H₂₃HfN₄* + H*, by C–H scission", "sort": "scission of one of its C–H bonds", "lengths_at_its_top_Å": {"C–H, parting": 1.48}, "bader_charge_of_the_gas's_atoms_at_its_end_e": -1.24, "barrier_eV": {"r²SCAN+rVV10": 0.4, "rev-vdW-DF2": 0.37, "optB88-vdW": 0.44, "spread": "0.07 eV (18%)"}, "top_eV": {"r²SCAN+rVV10": -3.62, "rev-vdW-DF2": -3.04, "optB88-vdW": -2.92, "spread": "0.70 eV (19%)"}, "reaction_energy_eV": {"r²SCAN+rVV10": -4.89, "rev-vdW-DF2": -4.13, "optB88-vdW": -3.96, "spread": "0.93 eV (19%)"}, "vibrations": "calculated", "log10_prefactor_per_second_at_250_C": 13.2}, "log10_rate_of_the_fastest_reaction_per_site_per_second": {"r²SCAN+rVV10": [4.1, 4.1, 4.0], "rev-vdW-DF2": [4.1, 4.1, 4.0], "optB88-vdW": [4.1, 4.1, 4.0], "spread": [0.0, 0.0, 0.0]}, "other_reactions": [{"equation": "Hf(NMe₂)₄ → Hf(NMe₂)₃* + NMe₂*", "doubts": ["Some of these results are doubtful; see the notes after them."], "r²SCAN+rVV10": {"top_eV": -3.58, "reaction_energy_eV": -4.24}, "notes_on_the_results": {"doubts": ["At 250 °C its product mostly falls back.", "One of its bonds parts where no saddle was located, so its saddle is that of another stage."]}}]}, "hydroxylated Si₃N₄": {"cell": "1.50 nm², 150 atoms before the gas, 1×1 k-points and 540 eV", "whole_molecule": {"held_by": "2 hydrogen bonds between its N and the face's H", "shortest_distances_Å": {"its N to the face's H": 1.76}, "bader_charge_of_the_bound_molecule_e": 0.15, "binding_energy_eV": {"r²SCAN+rVV10": -1.04, "rev-vdW-DF2": -0.86, "optB88-vdW": -1.18, "HSE06-D3(BJ)": -1.03, "ωB97M-V": -1.05, "spread": "0.32 eV (31%)"}, "vibrations": "calculated", "desorption": {"log10_prefactor_per_second_at_250_C": 20.6, "log10_rate_constant_per_second": {"r²SCAN+rVV10": [9.3, 11.5, 12.9], "rev-vdW-DF2": [11.4, "at once", "at once"], "optB88-vdW": [7.6, 10.1, 11.8], "HSE06-D3(BJ)": [9.4, 11.6, 13.0], "ωB97M-V": [9.2, 11.4, 12.8], "spread": [3.8, null, null]}}}, "fastest_reaction_by_r²SCAN+rVV10_at_250_C": {"equation": "O–H* + Hf(NMe₂)₄ → O–Hf(NMe₂)₃* + HNMe₂", "doubts": ["Some of these results are doubtful; see the notes after them."], "sort": "exchange of its NMe₂ with the face's O–H", "lengths_at_its_top_Å": {"O–H, parting": 1.16, "H–N, forming": 1.34, "Hf–O, forming": 3.83}, "barrier_eV": {"r²SCAN+rVV10": 0.08, "rev-vdW-DF2": -0.01, "optB88-vdW": 0.05, "HSE06-D3(BJ)": 0.03, "ωB97M-V": 0.19, "spread": "0.20 eV"}, "top_eV": {"r²SCAN+rVV10": -0.95, "rev-vdW-DF2": -0.87, "optB88-vdW": -1.14, "HSE06-D3(BJ)": -1.0, "ωB97M-V": -0.86, "spread": "0.28 eV (29%)"}, "reaction_energy_with_the_by_product_in_the_gas_eV": {"r²SCAN+rVV10": -1.59, "rev-vdW-DF2": -1.44, "optB88-vdW": -1.69, "HSE06-D3(BJ)": -1.73, "ωB97M-V": -1.68, "spread": "0.29 eV (18%)"}, "desorption_barrier_of_the_by_product_eV": {"r²SCAN+rVV10": 0.32, "rev-vdW-DF2": 0.21, "optB88-vdW": 0.32, "HSE06-D3(BJ)": 0.19, "ωB97M-V": 0.33, "spread": "0.14 eV (44%)"}, "vibrations": "calculated", "notes_on_the_results": {"doubts": ["Another proposed path, which might be lower, came to nothing in DFT."]}}, "log10_rate_of_the_fastest_reaction_per_site_per_second": {"r²SCAN+rVV10": [4.1, 4.1, 4.0], "rev-vdW-DF2": [4.1, 4.1, 3.7], "optB88-vdW": [4.1, 4.1, 4.0], "HSE06-D3(BJ)": [4.1, 4.1, 4.0], "ωB97M-V": [4.1, 4.1, 3.7], "spread": [0.0, 0.0, 0.3]}, "other_reactions": [{"equation": "N–H* + Hf(NMe₂)₄ → N–Hf(NMe₂)₃* + HNMe₂", "doubts": ["Some of these results are doubtful; see the notes after them."], "r²SCAN+rVV10": {"top_eV": -0.35}, "notes_on_the_results": {"doubts": ["Its top is a constrained structure, and no saddle."]}}]}}, "inhibitor_on_the_clean_surfaces": {"W(110)": {"cell": "1.13 nm², 64 atoms before the gas, 3×3 k-points and 540 eV", "whole_molecule": {"held_by": "2 bonds between its O and the face's W and 6 bonds between its C and the face's W", "shortest_distances_Å": {"its O to the face's W": 2.01, "its C to the face's W": 2.2}, "its_most_stretched_bond": "C–O, by 11%", "bader_charge_of_the_bound_molecule_e": -1.36, "binding_energy_eV": {"r²SCAN+rVV10": -3.12, "rev-vdW-DF2": -2.61, "optB88-vdW": -2.42, "spread": "0.70 eV (22%)"}, "vibrations": "calculated", "desorption": {"log10_prefactor_per_second_at_250_C": 20.7, "log10_rate_constant_per_second": {"r²SCAN+rVV10": [-16.9, -9.7, -4.8], "rev-vdW-DF2": [-10.7, -4.7, -0.6], "optB88-vdW": [-8.5, -2.9, 0.9], "spread": [8.4, 6.8, 5.7]}}}, "fastest_reaction_by_r²SCAN+rVV10_at_250_C": {"equation": "Hacac → C₅H₇O₂* + H*, by C–H scission", "doubts": ["Some of these results are doubtful; see the notes after them."], "sort": "scission of one of its C–H bonds", "lengths_at_its_top_Å": {"C–H, parting": 1.46}, "bader_charge_of_the_gas's_atoms_at_its_end_e": -1.91, "barrier_eV": {"r²SCAN+rVV10": 0.19, "rev-vdW-DF2": 0.18, "optB88-vdW": 0.21, "spread": "0.03 eV (16%)"}, "reaction_energy_eV": {"r²SCAN+rVV10": -3.79, "rev-vdW-DF2": -3.2, "optB88-vdW": -3.02, "spread": "0.77 eV (20%)"}, "vibrations": "calculated", "log10_prefactor_per_second_at_250_C": 13.2, "notes_on_the_results": {"doubts": ["Its reaction energy is that of a lower form of the product, to which no way was calculated."]}}, "log10_rate_of_the_fastest_reaction_per_site_per_second": {"r²SCAN+rVV10": [5.4, 5.4, 5.3], "rev-vdW-DF2": [5.4, 5.4, 5.3], "optB88-vdW": [5.4, 5.4, 5.3], "spread": [0.0, 0.0, 0.0]}, "other_reactions": [{"equation": "Hacac → acac* + H*, by O–H scission", "r²SCAN+rVV10": {"reaction_energy_eV": -4.42}}]}, "hydroxylated Si₃N₄": {"cell": "1.50 nm², 150 atoms before the gas, 1×1 k-points and 540 eV", "whole_molecule": {"held_by": "1 hydrogen bond between its O and the face's H", "shortest_distances_Å": {"its O to the face's H": 1.84}, "bader_charge_of_the_bound_molecule_e": 0.03, "binding_energy_eV": {"r²SCAN+rVV10": -0.8, "rev-vdW-DF2": -0.7, "optB88-vdW": -0.9, "HSE06-D3(BJ)": -0.78, "ωB97M-V": -0.85, "spread": "0.20 eV (25%)"}, "vibrations": "calculated", "desorption": {"log10_prefactor_per_second_at_250_C": 17.1, "log10_rate_constant_per_second": {"r²SCAN+rVV10": [9.0, 10.6, 11.6], "rev-vdW-DF2": [10.2, 11.6, 12.4], "optB88-vdW": [7.9, 9.7, 10.9], "HSE06-D3(BJ)": [9.3, 10.8, 11.8], "ωB97M-V": [8.4, 10.1, 11.2], "spread": [2.3, 1.9, 1.5]}}}, "fastest_reaction_by_r²SCAN+rVV10_at_250_C": {"equation": "OH* + Hacac → acac* + H₂O", "sort": "condensation of its O–H with the face's O–H group", "lengths_at_its_top_Å": {"O–H, parting": 1.79, "Si–O, parting": 1.81, "H–O, forming": 0.98, "Si–O, forming": 1.87}, "barrier_eV": {"r²SCAN+rVV10": 2.11, "rev-vdW-DF2": 2.07, "optB88-vdW": 2.11, "HSE06-D3(BJ)": 2.16, "ωB97M-V": 2.25, "spread": "0.18 eV (9%)"}, "reaction_energy_with_the_by_product_in_the_gas_eV": {"r²SCAN+rVV10": 0.16, "rev-vdW-DF2": 0.22, "optB88-vdW": 0.03, "HSE06-D3(BJ)": 0.11, "ωB97M-V": -0.01, "spread": "0.23 eV (144%)"}, "desorption_barrier_of_the_by_product_eV": {"r²SCAN+rVV10": 0.48, "rev-vdW-DF2": 0.37, "optB88-vdW": 0.43, "HSE06-D3(BJ)": 0.38, "ωB97M-V": 0.45, "spread": "0.11 eV (23%)"}, "vibrations": "calculated", "log10_prefactor_per_second_at_250_C": 11.5}, "log10_rate_of_the_fastest_reaction_per_site_per_second": {"r²SCAN+rVV10": [-16.5, -13.5, -11.4], "rev-vdW-DF2": [-17.3, -14.1, -11.9], "optB88-vdW": [-15.5, -12.6, -10.7], "HSE06-D3(BJ)": [-17.4, -14.2, -12.0], "ωB97M-V": [-17.6, -14.3, -12.1], "spread": [2.1, 1.7, 1.4]}, "other_reactions": [{"equation": "Hacac → acac* + H*, by O–H scission, opening one of the face's Si–N bonds", "r²SCAN+rVV10": {"reaction_energy_eV": 0.74}, "notes_on_the_results": {"doubts": ["At 250 °C its product mostly falls back."]}}]}}, "inhibitor_layers": {"W(110)": {"form": "a layer of C₅H₇O₂ from Hacac, held by C–W and O–W bonds (Hacac → C₅H₇O₂* + ½ H₂)", "molecules_in_the_cell": 4, "molecules_per_nm2": 2.7, "height_Å": 4.1, "bonds_to_the_face": {"C–W": {"for_each_molecule": 4.0, "mean_Å": 2.34}, "O–W": {"for_each_molecule": 4.5, "mean_Å": 2.16}}, "share_of_the_face_hidden_from_above": 0.91, "widest_opening_from_above_Å": 1.3, "widest_opening_with_one_missing_Å": 5.1, "energy_of_adding_the_first_eV": {"r²SCAN+rVV10": -3.42, "rev-vdW-DF2": -3.03, "optB88-vdW": -3.04, "spread": "0.39 eV (11%)"}, "loss_by_H₂O": {"equation": "C₅H₇O₂* + H₂O → Hacac + OH*", "doubts": ["Some of these results are doubtful; see the notes after them."], "top_eV": {"r²SCAN+rVV10": 0.13, "rev-vdW-DF2": 0.26, "optB88-vdW": 0.24, "spread": "0.13 eV (100%)"}, "note": "In r²SCAN+rVV10 its top is crossed far faster than this, and the rate is set by the escape of what leaves.", "reaction_energy_with_the_by_product_adsorbed_eV": {"r²SCAN+rVV10": 0.06, "rev-vdW-DF2": 0.15, "optB88-vdW": 0.13, "spread": "0.09 eV"}, "reaction_energy_with_the_by_product_in_the_gas_eV": {"r²SCAN+rVV10": 2.45, "rev-vdW-DF2": 2.14, "optB88-vdW": 2.11, "spread": "0.34 eV (14%)"}, "the_same_with_the_product_settled_to_a_lower_form_which_the_rates_do_not_use_eV": {"r²SCAN+rVV10": 1.88, "rev-vdW-DF2": 1.63, "optB88-vdW": 1.62, "spread": "0.26 eV (14%)"}, "vibrations": "calculated", "notes_on_the_results": {"doubts": ["The layer is crowded, in that its weakest molecule gains 0.5 eV less than a lone one in r²SCAN+rVV10. Any one molecule's loss can relieve that, so a fast loss may only thin the layer."]}}}, "hydroxylated Si₃N₄": {"no_layer": "No layer was built, since by r²SCAN+rVV10 the whole molecule leaves within a second even at 100 °C, and no reaction that was found would leave a lasting product within an hour at 1 kPa and up to 400 °C."}}, "precursor_on_a_full_layer": {"W(110)": {"cell": "1.48 nm², with 140 atoms in the slab and its layer, 2×2 k-points and a cutoff of 540 eV", "whole_molecule": {"held_by": "no bond or hydrogen bond, going by distances", "shortest_distances_Å": {"its Hf to an inhibitor's H": 3.19}, "height_of_its_Hf_above_the_undisturbed_layer's_highest_heavy_atom_Å": 3.6, "bader_charge_of_the_bound_molecule_e": 0.02, "binding_energy_eV": {"r²SCAN+rVV10": -0.78, "rev-vdW-DF2": -0.64, "optB88-vdW": -0.93, "spread": "0.29 eV (37%)"}, "vibrations": "estimated", "desorption": {"log10_prefactor_per_second_at_250_C": 19.1, "log10_rate_constant_per_second": {"r²SCAN+rVV10": [11.1, 12.6, "at once"], "rev-vdW-DF2": [12.8, "at once", "at once"], "optB88-vdW": [9.3, 11.2, 12.5], "spread": [3.5, null, null]}}}, "fastest_reaction_by_r²SCAN+rVV10_at_250_C": {"equation": "Hf(NMe₂)₄ → C₈H₂₃HfN₄* + H*, by C–H scission", "doubts": ["Some of these results are doubtful; see the notes after them."], "sort": "scission of one of its C–H bonds", "lengths_at_its_top_Å": {"C–H, parting": 1.71}, "barrier_eV": {"r²SCAN+rVV10": 1.78, "rev-vdW-DF2": 1.83, "optB88-vdW": 1.87, "spread": "0.09 eV (5%)"}, "top_eV": {"r²SCAN+rVV10": 0.99, "rev-vdW-DF2": 1.19, "optB88-vdW": 0.94, "spread": "0.25 eV (25%)"}, "reaction_energy_eV": {"r²SCAN+rVV10": 0.07, "rev-vdW-DF2": 0.27, "optB88-vdW": 0.01, "spread": "0.26 eV"}, "vibrations": "estimated", "log10_prefactor_per_second_at_250_C": 10.7, "notes_on_the_results": {"doubts": ["By r²SCAN+rVV10 at 250 °C its H could return within a second, so its rate holds only if that H is carried off.", "Its saddle wasn't followed down to the reactants and the products.", "Its product has a HfC₈H₂₃N₄ with no bond to the face or the layer. Whether that would stay wasn't calculated."]}}, "log10_rate_of_the_fastest_reaction_per_site_per_second": {"r²SCAN+rVV10": [-15.1, -13.1, -11.7], "rev-vdW-DF2": [-17.5, -15.0, -13.3], "optB88-vdW": [-14.4, -12.5, -11.2], "spread": [3.1, 2.5, 2.1]}, "other_reactions": [{"equation": "Hf(NMe₂)₄ → Hf(NMe₂)₃* + NMe₂*", "doubts": ["Some of these results are doubtful; see the notes after them."], "r²SCAN+rVV10": {"top_eV": 1.17, "reaction_energy_eV": -0.08}, "notes_on_the_results": {"doubts": ["Its saddle wasn't followed down to the reactants and the products.", "The search moved inhibitors by up to 1.8 Å across the face, and the energies include that. No barrier to those moves was calculated, so the layer may block more than this shows."]}}]}}, "precursor_on_a_layer_with_one_molecule_missing": {"W(110)": {"cell": "1.48 nm², with 126 atoms in the slab and its layer, 2×2 k-points and a cutoff of 540 eV", "not_searched": ["No further reaction was searched, since in the learned potential the precursor reacts freely with the face itself."], "whole_molecule": {"held_by": "no bond or hydrogen bond, going by distances", "shortest_distances_Å": {"its H to the face's W": 2.52}, "height_of_its_Hf_above_the_undisturbed_layer's_highest_heavy_atom_Å": 2.5, "bader_charge_of_the_bound_molecule_e": 0.0, "binding_energy_eV": {"r²SCAN+rVV10": -0.92, "rev-vdW-DF2": -0.73, "optB88-vdW": -0.99, "spread": "0.26 eV (28%)"}, "vibrations": "estimated", "desorption": {"log10_prefactor_per_second_at_250_C": 19.1, "log10_rate_constant_per_second": {"r²SCAN+rVV10": [9.5, 11.3, 12.6], "rev-vdW-DF2": [11.8, "at once", "at once"], "optB88-vdW": [8.6, 10.6, 12.0], "spread": [3.2, null, null]}}}, "fastest_reaction_by_r²SCAN+rVV10_at_250_C": {"equation": "Hf(NMe₂)₄ → C₈H₂₃HfN₄* + H*, by C–H scission", "doubts": ["Some of these results are doubtful; see the notes after them."], "sort": "scission of one of its C–H bonds", "lengths_at_its_top_Å": {"C–H, parting": 1.57}, "barrier_eV": {"r²SCAN+rVV10": 0.4, "rev-vdW-DF2": 0.4, "optB88-vdW": 0.49, "spread": "0.09 eV (22%)"}, "top_eV": {"r²SCAN+rVV10": -0.51, "rev-vdW-DF2": -0.33, "optB88-vdW": -0.5, "spread": "0.18 eV (35%)"}, "reaction_energy_eV": {"r²SCAN+rVV10": -1.48, "rev-vdW-DF2": -1.13, "optB88-vdW": -1.3, "spread": "0.35 eV (24%)"}, "vibrations": "estimated", "log10_prefactor_per_second_at_250_C": 12.1, "notes_on_the_results": {"doubts": ["By r²SCAN+rVV10 at 250 °C its H could return within a second, so its rate holds only if that H is carried off."]}}, "log10_rate_of_the_fastest_reaction_per_site_per_second": {"r²SCAN+rVV10": [3.8, 2.7, 1.8], "rev-vdW-DF2": [1.9, 0.9, 0.3], "optB88-vdW": [3.7, 2.6, 1.7], "spread": [1.9, 1.8, 1.5]}}}, "comparison": {"about": "These are calculated steps on ideal slabs, and no forecast of whether or where a film grows, even where the methods agree. A rule that we built on such steps called 22 of 50 published cases of selective deposition rightly (44%), where always saying “no selectivity” gets 25. What follows comes from the same states as the rates above. The precursor's uptake is how often an empty site gains it for at least a second. Where the bound molecule stays that long, every collision is assumed to count, less any that a calculated saddle before that state turns back. Otherwise it's the collisions times the chance of its likeliest reaction that leaves its central atom there. It has a range where a product can fall back or carry that atom off, or where the whole molecule, if it ignored its neighbours, would fill most sites but leaves within a second, as the further step that uses that state up takes a second or no time. Where r²SCAN+rVV10 has a by-product leave within that second, its calculated exit is the further step, and gives no range. By our own criterion the inhibitor stays where a lone molecule takes the layer's form within 100 s at 100 Pa, and then can't return to the gas within a second. A form that loses an H to a metal, or an acidic one to a bare metallic nitride's N or a metal's adsorbed O (whose hop to the metal is assumed), stays instead unless it's over 0.2 eV uphill in free energy, with that H adsorbed or gone as H₂ at 0.1 Pa, and always where we lack the H's energy. The layer is then taken to be complete, unless heat removes one of its molecules, or takes one over the top of a scission on a metal (other than a β hydrogen's), within a second, which may only thin it, and the precursor then has no rate. Nor has it where a form that wouldn't last crosses such a top, or loses one of two fragments other than H, sooner than it returns to the gas. Otherwise, where no form stays the surface is taken to be clean, though a few molecules may still break there, and where only another form does, whose layer wasn't calculated, the precursor has no rate. A layer is full by our own cut-off on what a further molecule gains, and a missing molecule's site is as it was before the inhibitor came. Further bonds, cross-links and reactions of a molecule's leftover ligands are left out, and only a few sorts of loss were searched. A form that has given off a by-product is assumed not to return, though on a hydroxylated oxide it might, by taking a neighbouring OH's proton.", "the_inhibitor's_fate": {"W(110)": {"note": "These leave out its decomposition, which has no calculated rate.", "r²SCAN+rVV10": ["stays unless it decomposes", "stays unless it decomposes", "stays unless it decomposes"], "rev-vdW-DF2": ["stays unless it decomposes", "stays unless it decomposes", "stays unless it decomposes"], "optB88-vdW": ["stays unless it decomposes", "stays unless it decomposes", "stays unless it decomposes"]}, "hydroxylated Si₃N₄": {"r²SCAN+rVV10": ["reacts too slowly to stay", "reacts too slowly to stay", "reacts too slowly to stay"], "rev-vdW-DF2": ["reacts too slowly to stay", "reacts too slowly to stay", "reacts too slowly to stay"], "optB88-vdW": ["reacts too slowly to stay", "reacts too slowly to stay", "reacts too slowly to stay"], "HSE06-D3(BJ)": ["reacts too slowly to stay", "reacts too slowly to stay", "reacts too slowly to stay"], "ωB97M-V": ["reacts too slowly to stay", "reacts too slowly to stay", "reacts too slowly to stay"]}}, "log10_of_the_precursor's_uptake_on_W(110)_over_that_on_hydroxylated Si₃N₄": {"without the inhibitor": {"r²SCAN+rVV10": [0.0, 0.0, 0.1], "rev-vdW-DF2": [0.0, 0.0, 0.3], "optB88-vdW": [0.0, 0.0, 0.0], "spread": [0.0, 0.0, 0.3]}}, "at_250_C": {"the inhibitor": "By r²SCAN+rVV10, on W(110) the inhibitor stays unless it decomposes, and on hydroxylated Si₃N₄ it reacts too slowly to stay. On W(110) the layer's form comes from scission of its O–H bond, but a lone molecule mostly reacts by scission of one of its C–H bonds, from which no way to that form was calculated. On W(110) no rate is given for the layer's loss by heat.", "without the inhibitor": "By r²SCAN+rVV10, on W(110) the precursor binds by 4.0 eV and stays, and is assumed to be taken up at every collision, which is an upper limit, as any barrier on its way in is left out. On hydroxylated Si₃N₄ the precursor is taken up by reacting (O–H* + Hf(NMe₂)₄ → O–Hf(NMe₂)₃* + HNMe₂), at about 10^4 s⁻¹. Its calculated uptake is within tenfold on the two by all 3 methods. It's over 1 s⁻¹ on both by all 3 methods."}}, "run_times": {"about": "Measured hours of all the calculations that this pair draws on, most of which other records share. A card is a GPU.", "programs": ["dft", "dft", "PET-MAD-S 1.6.0", "simple-dftd3 1.7"], "r²SCAN+rVV10": {"core_hours": 1067.36}, "rev-vdW-DF2": {"core_hours": 120.95}, "optB88-vdW": {"core_hours": 123.24}, "HSE06-D3(BJ)": {"core_hours": 0.28, "card_hours": 0.08}, "ωB97M-V": {"core_hours": 0.7, "card_hours": 0.2}, "searches, and other runs": {"core_hours": 595.75, "card_hours": 0.27}}}